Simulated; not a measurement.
{"subject": "A step of wet etching: the Si–Si bond of Si(OH)₃–SiH₂SiH₃, attacked in water by F⁻, with 3 further water molecules", "context": "The cluster is a free molecule that stands for one site of silicon, with no lattice to hold it. The etchant is met in ammonium fluoride and buffered HF. Clusters and etchants are crossed systematically, so this needn't be a workable etch, and one step's rate isn't a film's etch rate.", "cluster_smiles": "O[Si:1](O)(O)[SiH2:2][SiH3]", "etchant_smiles": "[F-:3]", "numbered_atoms": "1 is the centre, 2 leaves it, and 3 or an atom like it attacks. Protons on N, O, S and halogens are free to move, so the names are of the starting forms.", "total_charge": -1, "method": {"search": "A learned potential (OrbMol-v2), with a correction for the solvent that we fitted to DFT, searched at random for the complexes, intermediates and saddles, with protons passing directly or by way of the other molecules. It kept only paths on which the named etchant breaks the named bond, though a water may bind the centre too, and which leave the cluster's other bonds whole. So an attack by another of the molecules, on another bond or on a capping group may be faster. Most of that search ran on a quicker network that we taught to copy the potential, which then refined the lowest. All structures are closed shells, so no path by way of radicals, or of the solid's own electrons and holes, was searched.", "structures_and_vibrations": "B3LYP-D4 in PySCF, in a C-PCM continuum of water with SMD's radii (but at least 2 Å for metals), then converged the lowest candidates, followed each saddle downhill to both its ends by relaxations in short steps, and gave the vibrations, by differences of its forces. Its basis is def2-SVP on H to F, and def2-TZVP on heavier atoms without the main groups' f functions, with diffuse functions on N, chalcogens and halogens. Every structure, vibration and energy here is from DFT or beyond. ", "energies": "Final energies are single points by PySCF, in the def2-TZVPD basis with density fitting, in SMD's continuum of water at 25 °C, with SMD18's radii for Br and I and at least 2 Å for each metal. Elements past Kr have def2's scalar-relativistic core potentials, and there is no other relativity, no spin–orbit coupling and no counterpoise correction. The second continuum is C-PCM, with 1.2 times the van der Waals radii (1.32 Å for H, and at least 2.4 Å for metals) and no surface tensions. The values in a vacuum are on the same structures. There most ions with two or more negative charges don't bind their last electrons, which only the basis holds in. CCSD(T) is a composite estimate of its basis limit in a vacuum, with ωB97M-V's solvation energy added: Hartree–Fock in quadruple zeta, MP2's correlation extrapolated from triple and quadruple zeta (both by PySCF), and Psi4's DLPNO-CCSD(T) less its local MP2 in triple zeta, with its normal cut-offs, but for a tight one on pairs and looser ones on triples. The bases are jun-cc-pV(n+d)Z for H, B to F and Al to Cl, cc-pwCVnZ for the d block, and aug-cc-pwCVnZ less its highest diffuse shell for the heavier p block, with core potentials from Cu on. The d block's outer cores and the heavier p block's d shells are correlated, and other cores are frozen. On 14 small reactions of ours, the local approximation was 0.014 eV (0.6% of their mean size) from canonical CCSD(T) on average, and at most 0.04 eV (3%), and bound every complex a little too weakly.", "charges_and_bond_orders": "Charges, Wiberg's bond orders (both in intrinsic atomic orbitals) and frontier levels are ωB97M-V's in SMD. Atoms are numbered by their lines in that point's own structure, and angles are in degrees.", "free_energies": "A free energy adds to each method's energy the zero-point and thermal terms of a rigid rotor and harmonic oscillator, with Grimme's free-rotor entropy for soft modes, at 1 mol/L. Each state is the lowest arrangement that was found for it, with no symmetry number or entropy of conformers, so values are for one bond. Changes of conformer and of hydrogen bonds, the moves of protons away from an intermediate's centre or within the reactants' and products' complexes, and a metal's uptake of water are all taken to be fast.", "barriers_and_rates": "The barrier is the largest rise in free energy along the path, from the separate reactants, their complex, or any intermediate that is reached before that rise's top. B3LYP-D4, with estimated thermal terms, judges which minima off the path are so reached. But where such a minimum seemed deep enough to raise the barrier, and its way in lay within about 30 kJ/mol of that top, ωB97M-V at 25 °C settles it for all methods. Every method's barrier is along the path that is lowest by ωB97M-V, which needn't be its own lowest. Rates are Eyring's, with no tunnelling or recrossing. The continuum is that of pure water at 25 °C at every temperature, which is a rough stand-in for a hot or concentrated bath, and its own entropy is counted in the energy. Bringing molecules together costs a gas's entropy here, so a barrier from the separate reactants probably grows too fast with temperature, by roughly 15 kJ/mol in 100 K, and these rates give no reliable activation energy."}, "known_errors": "These calculations missed their check against measurements, in every method. On 31 measured rates of molecules in water, ωB97M-V's barriers are 13 kJ/mol (17%) off on average, which is over a hundredfold in rate. It orders 49 of 53 clearly different pairs of molecules' rates rightly, but its differences are about as far off as the measured ones are large. Against 19 etch rates of Si, Ge and their compounds, each taken as one site's barrier, it's 27 kJ/mol (30%) off, and orders only 16 of 21 clear pairs rightly, so it doesn't predict selectivities. Its 22 activation energies are 30 kJ/mol (51%) too low on average. No molecule tested an oxidation, fluoride's attack on Si, or any bond of Si or Ge but Si–O, and nothing tested HfO₂, ZrO₂, a low-k film or any III–V compound but AlN. For Si–Si and Si–H bonds, ωB97M-V's barriers are 4 kJ/mol (5%) off on average against five etch rates of silicon, in baths with no oxidant. In our own tests, three new searches in place of the one, with an earlier and less thorough way of following them up, moved 102 barriers by 4 kJ/mol (6%) on average, 13 of them by over 10, and by at most 26. Converging and vibrating the structures again in a triple-zeta basis on every atom moved 21 smaller cases' barriers by 1.2 kJ/mol (1.4%) on average, and by at most 4. The forces leave out the grid's response. Adding it, on a finer grid, moved 34 structures' free energies by 0.3 kJ/mol on average (0.4% of a typical barrier), and by at most 3.", "separate_reactants": {"about": "The zero of every level is the cluster alone at 1 mol/L, and the etchant together with its waters at 1 mol/L, each in the continuum.", "cluster": {"centre": "Si2", "centre's_charge": 1.58, "centre's_neighbours": [{"atoms": "Si2–Si5", "group": "SiH₂(Si), which leaves", "length_ang": 2.338, "bond_order": 0.89, "charge": 0.1}, {"atoms": "Si2–O1", "group": "OH", "length_ang": 1.652, "bond_order": 0.74, "charge": -0.91, "hydrogen_bonds_accepted": 0, "angle_from_the_leaving_atom": 114}, {"atoms": "Si2–O3", "group": "OH", "length_ang": 1.648, "bond_order": 0.73, "charge": -0.92, "hydrogen_bonds_accepted": 0, "angle_from_the_leaving_atom": 113}, {"atoms": "Si2–O4", "group": "OH", "length_ang": 1.645, "bond_order": 0.76, "charge": -0.91, "hydrogen_bonds_accepted": 0, "angle_from_the_leaving_atom": 106}], "highest_filled_eV": -9.724, "lowest_empty_eV": 0.733}, "etchant_with_its_waters": {"molecules": "F⁻ + 3 H₂O", "highest_filled_eV": -11.043, "imaginary_modes_counted_as_real_per_cm": ["44i"]}}, "mechanism": "associative: the centre takes a new group, and the bond breaks afterwards", "lowest_path_found": [{"point": "the reactants' complex", "molecules": "Si₃H₈O₃ + F⁻ + 3 H₂O", "free_energy_at_25_C_kJ_per_mol": {"ωB97M-V": 12.3, "PBE0-D3(BJ)": 7.2, "r²SCAN-D4": 2.8, "LC-ωPBE-D3(BJ)": 15.9, "CCSD(T)": 15.9, "ωB97M-V in C-PCM": 4.0}, "energy_without_thermal_terms_by_ωB97M-V_kJ_per_mol": -61.6, "centre": "Si2", "centre's_charge": 1.53, "centre's_neighbours": [{"atoms": "Si2–Si5", "group": "SiH₂(Si), which leaves", "length_ang": 2.338, "bond_order": 0.9, "charge": 0.12}, {"atoms": "Si2–O1", "group": "OH", "length_ang": 1.647, "bond_order": 0.77, "charge": -0.94, "hydrogen_bonds_accepted": 0, "angle_from_the_leaving_atom": 110}, {"atoms": "Si2–O3", "group": "OH", "length_ang": 1.65, "bond_order": 0.73, "charge": -0.95, "hydrogen_bonds_accepted": 0, "angle_from_the_leaving_atom": 110}, {"atoms": "Si2–O4", "group": "OH", "length_ang": 1.642, "bond_order": 0.78, "charge": -0.96, "hydrogen_bonds_accepted": 0, "angle_from_the_leaving_atom": 107}]}, {"point": "saddle 1", "what": "Between the two ends of its descents, Si2–F7 forms.", "unstable_mode_per_cm": "132i", "that_mode_mostly_changes": ["Si2–F7"], "free_energy_at_25_C_kJ_per_mol": {"ωB97M-V": 39.1, "PBE0-D3(BJ)": 43.9, "r²SCAN-D4": 36.1, "LC-ωPBE-D3(BJ)": 48.2, "CCSD(T)": 47.8, "ωB97M-V in C-PCM": 37.5}, "energy_without_thermal_terms_by_ωB97M-V_kJ_per_mol": -43.2, "centre": "Si2", "centre's_charge": 1.56, "centre's_neighbours": [{"atoms": "Si2–Si5", "group": "SiH₂(Si), which leaves", "length_ang": 2.336, "bond_order": 0.86, "charge": 0.1}, {"atoms": "Si2–O1", "group": "OH", "length_ang": 1.667, "bond_order": 0.73, "charge": -0.92, "hydrogen_bonds_accepted": 0, "angle_from_the_leaving_atom": 121}, {"atoms": "Si2–O3", "group": "OH", "length_ang": 1.684, "bond_order": 0.67, "charge": -0.96, "hydrogen_bonds_accepted": 0, "angle_from_the_leaving_atom": 104}, {"atoms": "Si2–O4", "group": "OH", "length_ang": 1.677, "bond_order": 0.69, "charge": -0.89, "hydrogen_bonds_accepted": 1, "angle_from_the_leaving_atom": 114}, {"atoms": "Si2–F7", "group": "F", "length_ang": 2.204, "bond_order": 0.21, "charge": -0.71, "hydrogen_bonds_accepted": 1, "angle_from_the_leaving_atom": 76}]}, {"point": "intermediate 1", "what": "an adduct", "molecules": "Si₃H₈O₃F⁻ + 3 H₂O", "free_energy_at_25_C_kJ_per_mol": {"ωB97M-V": 19.9, "PBE0-D3(BJ)": 26.1, "r²SCAN-D4": 19.8, "LC-ωPBE-D3(BJ)": 28.0, "CCSD(T)": 24.0, "ωB97M-V in C-PCM": 17.4}, "energy_without_thermal_terms_by_ωB97M-V_kJ_per_mol": -57.5, "centre": "Si2", "centre's_charge": 1.58, "centre's_neighbours": [{"atoms": "Si2–Si5", "group": "SiH₂(Si), which leaves", "length_ang": 2.355, "bond_order": 0.84, "charge": 0.07}, {"atoms": "Si2–O1", "group": "OH", "length_ang": 1.698, "bond_order": 0.67, "charge": -0.89, "hydrogen_bonds_accepted": 1, "angle_from_the_leaving_atom": 121}, {"atoms": "Si2–O3", "group": "OH", "length_ang": 1.772, "bond_order": 0.53, "charge": -0.87, "hydrogen_bonds_accepted": 2, "angle_from_the_leaving_atom": 92}, {"atoms": "Si2–O4", "group": "OH", "length_ang": 1.687, "bond_order": 0.7, "charge": -0.92, "hydrogen_bonds_accepted": 0, "angle_from_the_leaving_atom": 123}, {"atoms": "Si2–F7", "group": "F", "length_ang": 1.779, "bond_order": 0.44, "charge": -0.67, "hydrogen_bonds_accepted": 0, "angle_from_the_leaving_atom": 86}]}, {"point": "saddle 2", "what": "Between the two ends of its descents, Si2–Si5 breaks.", "unstable_mode_per_cm": "104i", "that_mode_mostly_changes": ["Si2–Si5"], "free_energy_at_25_C_kJ_per_mol": {"ωB97M-V": 36.6, "PBE0-D3(BJ)": 40.3, "r²SCAN-D4": 34.9, "LC-ωPBE-D3(BJ)": 60.8, "CCSD(T)": 43.6, "ωB97M-V in C-PCM": 29.7}, "energy_without_thermal_terms_by_ωB97M-V_kJ_per_mol": -36.5, "centre": "Si2", "centre's_charge": 1.86, "centre's_neighbours": [{"atoms": "Si2–Si5", "group": "SiH₂(Si), which leaves", "length_ang": 3.015, "bond_order": 0.33, "charge": -0.3}, {"atoms": "Si2–O1", "group": "OH", "length_ang": 1.656, "bond_order": 0.73, "charge": -0.91, "hydrogen_bonds_accepted": 0, "angle_from_the_leaving_atom": 85}, {"atoms": "Si2–O3", "group": "OH", "length_ang": 1.645, "bond_order": 0.73, "charge": -0.9, "hydrogen_bonds_accepted": 1, "angle_from_the_leaving_atom": 87}, {"atoms": "Si2–O4", "group": "OH", "length_ang": 1.657, "bond_order": 0.73, "charge": -0.91, "hydrogen_bonds_accepted": 0, "angle_from_the_leaving_atom": 84}, {"atoms": "Si2–F7", "group": "F", "length_ang": 1.653, "bond_order": 0.54, "charge": -0.63, "hydrogen_bonds_accepted": 0, "angle_from_the_leaving_atom": 177}], "other_imaginary_modes_counted_as_real_per_cm": ["12i"]}, {"point": "intermediate 2", "what": "an intermediate with the bond broken and a new group on the centre", "molecules": "SiH₃O₃F + Si₂H₅⁻ + 3 H₂O", "free_energy_at_25_C_kJ_per_mol": {"ωB97M-V": 9.2, "PBE0-D3(BJ)": 12.4, "r²SCAN-D4": 5.7, "LC-ωPBE-D3(BJ)": 37.8, "CCSD(T)": 14.5, "ωB97M-V in C-PCM": 2.1}, "energy_without_thermal_terms_by_ωB97M-V_kJ_per_mol": -60.8, "centre": "Si2", "centre's_charge": 1.98, "centre's_neighbours": [{"atoms": "Si2–Si5", "group": "SiH₂(Si), which leaves", "length_ang": 4.047, "bond_order": 0, "charge": -0.34}, {"atoms": "Si2–O1", "group": "OH", "length_ang": 1.624, "bond_order": 0.78, "charge": -0.94, "hydrogen_bonds_accepted": 0, "angle_from_the_leaving_atom": 51}, {"atoms": "Si2–O3", "group": "OH", "length_ang": 1.625, "bond_order": 0.77, "charge": -0.94, "hydrogen_bonds_accepted": 0, "angle_from_the_leaving_atom": 90}, {"atoms": "Si2–O4", "group": "OH", "length_ang": 1.62, "bond_order": 0.79, "charge": -0.95, "hydrogen_bonds_accepted": 0, "angle_from_the_leaving_atom": 83}, {"atoms": "Si2–F7", "group": "F", "length_ang": 1.616, "bond_order": 0.61, "charge": -0.6, "hydrogen_bonds_accepted": 0, "angle_from_the_leaving_atom": 155}]}, {"point": "saddle 3", "what": "Between the two ends of its descents, H12 moves from O3 to Si5.", "unstable_mode_per_cm": "957i", "that_mode_mostly_changes": ["O3–H12", "Si5–H12"], "free_energy_at_25_C_kJ_per_mol": {"ωB97M-V": 18.3, "PBE0-D3(BJ)": 19.4, "r²SCAN-D4": 3.3, "LC-ωPBE-D3(BJ)": 42.5, "CCSD(T)": 23.9, "ωB97M-V in C-PCM": 8.2}, "energy_without_thermal_terms_by_ωB97M-V_kJ_per_mol": -42.7, "centre": "Si2", "centre's_charge": 1.96, "centre's_neighbours": [{"atoms": "Si2–Si5", "group": "SiH₂(Si), which leaves", "length_ang": 4.089, "bond_order": 0, "charge": -0.14}, {"atoms": "Si2–O1", "group": "OH", "length_ang": 1.638, "bond_order": 0.75, "charge": -0.94, "hydrogen_bonds_accepted": 0, "angle_from_the_leaving_atom": 139}, {"atoms": "Si2–O3", "group": "OH", "length_ang": 1.607, "bond_order": 0.85, "charge": -0.99, "hydrogen_bonds_accepted": 1, "angle_from_the_leaving_atom": 41}, {"atoms": "Si2–O4", "group": "OH", "length_ang": 1.634, "bond_order": 0.75, "charge": -0.94, "hydrogen_bonds_accepted": 0, "angle_from_the_leaving_atom": 73}, {"atoms": "Si2–F7", "group": "F", "length_ang": 1.617, "bond_order": 0.6, "charge": -0.6, "hydrogen_bonds_accepted": 0, "angle_from_the_leaving_atom": 115}], "other_changing_bonds": [{"atoms": "O3–H12", "length_ang": 1.206, "bond_order": 0.41}, {"atoms": "Si5–H12", "length_ang": 1.87, "bond_order": 0.5}]}, {"point": "the products' complex", "molecules": "SiH₂O₃F⁻ + Si₂H₆ + 3 H₂O", "free_energy_at_25_C_kJ_per_mol": {"ωB97M-V": -83.6, "PBE0-D3(BJ)": -65.7, "r²SCAN-D4": -83.1, "LC-ωPBE-D3(BJ)": -66.3, "CCSD(T)": -80.1, "ωB97M-V in C-PCM": -85.1}, "energy_without_thermal_terms_by_ωB97M-V_kJ_per_mol": -145.9, "centre": "Si2", "centre's_charge": 1.92, "centre's_neighbours": [{"atoms": "Si2–Si5", "group": "SiH₃(Si), which leaves", "length_ang": 4.133, "bond_order": 0, "charge": 0.39}, {"atoms": "Si2–O1", "group": "OH", "length_ang": 1.636, "bond_order": 0.75, "charge": -0.95, "hydrogen_bonds_accepted": 0}, {"atoms": "Si2–O3", "group": "O", "length_ang": 1.575, "bond_order": 0.99, "charge": -1.08, "hydrogen_bonds_accepted": 2}, {"atoms": "Si2–O4", "group": "OH", "length_ang": 1.656, "bond_order": 0.7, "charge": -0.92, "hydrogen_bonds_accepted": 0}, {"atoms": "Si2–F7", "group": "F", "length_ang": 1.639, "bond_order": 0.58, "charge": -0.61, "hydrogen_bonds_accepted": 0}], "imaginary_modes_counted_as_real_per_cm": ["12i"]}], "barrier": {"at_25_C_kJ_per_mol": {"ωB97M-V": 39.1, "PBE0-D3(BJ)": 43.9, "r²SCAN-D4": 36.1, "LC-ωPBE-D3(BJ)": 60.8, "CCSD(T)": 47.8, "ωB97M-V in C-PCM": 37.5}, "range_over_the_methods_kJ_per_mol": 24.7, "that_range_as_percent_of_ωB97M-V's_barrier": 63, "by_ωB97M-V_it_runs": "from the separate reactants to saddle 1", "its_parts_by_ωB97M-V_kJ_per_mol": {"energy_in_a_vacuum": -117.5, "the_continuum": 74.2, "zero_point_energy": 18.7, "thermal_enthalpy": -6.3, "minus_T_times_entropy": 69.9}, "the_same_rise_by_the_structures'_B3LYP-D4_kJ_per_mol": 51.6}, "rates": [{"celsius": 25, "barrier_by_ωB97M-V_kJ_per_mol": 39.1, "log10_of_the_rate_per_second_with_1_mol_per_L_of_etchant": {"ωB97M-V": 5.9, "PBE0-D3(BJ)": 5.1, "r²SCAN-D4": 6.5, "LC-ωPBE-D3(BJ)": 2.1, "CCSD(T)": 4.4, "ωB97M-V in C-PCM": 6.2}, "log10_of_the_dilute_rate_constant_from_the_separate_reactants_by_ωB97M-V_L_per_mol_s": 5.9}, {"celsius": 80, "barrier_by_ωB97M-V_kJ_per_mol": 51.4, "log10_of_the_rate_per_second_with_1_mol_per_L_of_etchant": {"ωB97M-V": 5.3, "PBE0-D3(BJ)": 4.6, "r²SCAN-D4": 5.7, "LC-ωPBE-D3(BJ)": 2.2, "CCSD(T)": 4.0, "ωB97M-V in C-PCM": 5.5}}], "net_reaction": {"about": "That bond's reaction with the neutral reagent, between separate molecules in the continuum with no explicit water, each at 1 mol/L but for water, which is pure. Against eight measured equilibria, ωB97M-V's net reactions are 28 kJ/mol (109%) too favourable for the four in which HF replaces a borate's OH, and 6 (47%) off on average for the rest. Against the NBS tables (Wagman et al., J. Phys. Chem. Ref. Data 11, Suppl. 2, 1982), ωB97M-V in SMD hydrates a lone HF 14 kJ/mol (43%) too weakly, and a water 4 kJ/mol (16%) too strongly, which by itself makes the side with HF too high.", "smiles": "F + O[Si](O)(O)[SiH2][SiH3] >> O[Si](O)(O)F + [SiH3][SiH3]", "free_energy_at_25_C_kJ_per_mol": {"ωB97M-V": -160.7, "PBE0-D3(BJ)": -139.9, "r²SCAN-D4": -157.8, "LC-ωPBE-D3(BJ)": -145.6, "CCSD(T)": -158.2, "ωB97M-V in C-PCM": -162.2}, "energy_without_thermal_terms_by_ωB97M-V_kJ_per_mol": -148.6}, "starts_in_the_search": 8796, "series": ["Si(OH)₃ bound to a larger piece of Si or SiGe, in which what changes is the group that leaves", "Si(OH)₃–SiH₂SiH₃ with each etchant"], "structures_ang": {"the separate cluster": ["O 2.180 -1.442 1.028", "Si 0.736 -1.077 0.314", "O 0.755 -1.881 -1.124", "O -0.550 -1.657 1.159", "Si 0.355 1.218 0.075", "Si -1.816 1.580 -0.737", "H 2.415 -1.001 1.859", "H 1.518 -1.772 -1.714", "H -0.587 -2.600 1.388", "H 0.531 1.905 1.384", "H 1.355 1.771 -0.880", "H -2.069 3.025 -0.982", "H -2.816 1.085 0.245", "H -2.006 0.845 -2.016"], "the reactants' complex": ["O 1.032 0.677 -2.385", "Si 0.844 0.497 -0.759", "O 0.868 -1.124 -0.452", "O -0.557 1.160 -0.216", "Si 2.581 1.566 0.382", "Si 2.266 1.159 2.673", "F -2.611 0.175 -1.359", "O -0.619 -1.964 1.633", "O -1.280 -0.160 -3.556", "O -2.934 -1.838 0.225", "H 0.257 0.359 -2.925", "H 0.374 -1.439 0.352", "H -1.408 0.809 -0.628", "H 3.904 1.020 -0.031", "H 2.596 3.036 0.138", "H 0.971 1.738 3.121", "H 3.350 1.746 3.506", "H 2.228 -0.306 2.926", "H -0.631 -1.291 2.330", "H -1.510 -1.903 1.196", "H -1.860 -0.079 -2.745", "H -1.265 -1.106 -3.766", "H -3.744 -1.679 0.733", "H -2.851 -1.054 -0.393"], "saddle 1": ["O 0.490 -1.244 -2.970", "Si 0.301 -0.348 -1.577", "O 0.616 1.140 -2.298", "O -1.276 -0.080 -1.075", "Si 1.858 -0.490 0.159", "Si 0.791 -0.532 2.248", "F -0.003 -2.378 -0.775", "O -2.301 -2.346 0.310", "O 0.632 3.242 -0.448", "O -1.755 2.187 0.395", "H 0.365 -2.184 -2.768", "H 0.670 1.903 -1.682", "H -1.719 -0.805 -0.585", "H 2.781 0.688 0.195", "H 2.738 -1.688 0.051", "H 1.769 -0.541 3.373", "H -0.065 0.674 2.421", "H -0.081 -1.726 2.405", "H -1.376 -2.521 -0.029", "H -2.198 -2.221 1.266", "H 1.310 3.070 0.222", "H -0.216 2.937 -0.040", "H -1.629 1.353 -0.121", "H -1.699 1.911 1.323"], "intermediate 1": ["O 1.087 -1.238 1.481", "Si 1.246 -0.851 -0.164", "O -0.380 -1.468 -0.502", "O 1.951 -2.033 -1.139", "Si 0.678 1.292 -0.957", "Si 0.357 2.737 0.866", "F 2.851 -0.163 0.178", "O -1.231 -0.544 2.867", "O -1.227 -1.423 -3.112", "O -2.643 -0.268 0.424", "H 1.875 -1.010 1.997", "H -0.519 -2.387 -0.221", "H 2.917 -1.970 -1.165", "H 1.771 1.878 -1.788", "H -0.563 1.364 -1.785", "H 1.484 2.626 1.833", "H -0.895 2.402 1.596", "H 0.262 4.167 0.456", "H -1.834 -0.362 2.116", "H -0.393 -0.798 2.419", "H -1.369 -0.486 -3.311", "H -0.911 -1.428 -2.175", "H -1.825 -0.666 0.028", "H -2.691 0.628 0.059"], "saddle 2": ["O 2.642 2.382 -0.115", "Si 1.341 1.731 -0.908", "O -0.138 1.762 -0.190", "O 1.573 0.705 -2.188", "Si 1.888 -0.732 0.744", "Si 0.638 -2.588 -0.002", "F 1.088 3.055 -1.866", "O -1.041 0.593 2.052", "O -2.384 0.847 -1.508", "O -3.133 -0.588 0.717", "H 3.040 1.777 0.529", "H -0.332 1.274 0.654", "H -1.797 0.088 1.659", "H 1.514 -0.756 2.214", "H 3.257 -1.380 0.826", "H 0.924 -2.878 -1.443", "H -0.834 -2.331 0.056", "H 0.832 -3.897 0.700", "H 1.766 -0.211 -1.944", "H -0.450 -0.075 2.433", "H -1.579 1.259 -1.114", "H -2.973 1.588 -1.713", "H -2.902 -1.512 0.536", "H -2.939 -0.111 -0.128"], "intermediate 2": ["O 1.400 2.473 -1.223", "Si -0.078 2.485 -0.551", "O -1.232 1.700 -1.383", "O 0.003 2.035 1.003", "Si 2.458 -0.626 -1.071", "Si 2.123 -1.489 1.105", "F -0.542 4.030 -0.638", "O -2.094 0.862 2.119", "O -2.139 -1.561 0.876", "O -1.094 -0.991 -1.627", "H 1.850 1.565 -1.232", "H -1.179 0.716 -1.489", "H -0.805 1.623 1.429", "H 3.755 -1.357 -1.383", "H 1.529 -1.627 -1.772", "H 2.333 -2.956 1.347", "H 0.734 -1.230 1.599", "H 3.011 -0.823 2.113", "H -2.926 1.316 1.914", "H -2.161 -0.021 1.668", "H -1.468 -2.085 1.341", "H -1.757 -1.413 -0.020", "H -0.159 -1.264 -1.734", "H -1.560 -1.362 -2.393"], "saddle 3": ["O 0.542 2.045 2.233", "Si 0.048 0.493 2.057", "O -1.308 0.379 1.202", "O 1.241 -0.482 1.513", "Si -1.579 -1.939 -0.800", "Si 0.172 -3.512 -0.654", "F -0.181 -0.002 3.579", "O 0.857 2.887 -0.374", "O -1.788 2.364 -0.606", "O 1.863 0.375 -0.990", "H 0.724 2.513 1.384", "H -1.437 -0.545 0.438", "H 1.540 -0.286 0.588", "H -2.787 -2.853 -0.765", "H -1.533 -1.593 -2.273", "H 0.098 -4.697 -1.565", "H 0.279 -4.087 0.723", "H 1.503 -2.889 -0.928", "H -0.107 2.826 -0.605", "H 1.165 3.746 -0.698", "H -1.690 1.635 0.060", "H -2.042 1.917 -1.428", "H 2.809 0.383 -1.199", "H 1.611 1.323 -0.891"], "the products' complex": ["O 1.558 2.150 -0.784", "Si 1.810 0.533 -0.783", "O 1.450 -0.249 0.536", "O 1.091 -0.026 -2.166", "Si -2.297 0.234 -1.133", "Si -1.708 -1.926 -0.431", "F 3.413 0.406 -1.102", "O -0.031 3.129 1.189", "O 1.957 -2.823 0.847", "O -0.109 0.698 2.390", "H 0.962 2.528 -0.087", "H 0.475 0.292 1.669", "H 1.000 -0.986 -2.246", "H -3.665 0.548 -0.636", "H -2.322 0.306 -2.618", "H -2.834 -2.853 -0.733", "H -1.464 -1.959 1.034", "H -0.503 -2.425 -1.138", "H -0.903 3.345 0.827", "H 2.835 -2.867 1.253", "H -0.164 2.281 1.689", "H 1.780 -1.843 0.724", "H -1.371 1.268 -0.616", "H -0.960 0.242 2.316"]}, "run_times": ["search by a learned potential (OrbMol-v2) plus a model of solvation (24 atoms): 838 s on 32 vCPUs (AMD EPYC).", "convergence of saddles, with the descents to their ends, by B3LYP-D4 in C-PCM water, in PySCF, 3 runs (24 atoms): 559 to 765 s each on 8 vCPUs (AMD EPYC).", "relaxation of the lowest candidates by B3LYP-D4 in C-PCM water, in PySCF, 4 runs (24 atoms): 299 to 438 s each on 8 vCPUs (AMD EPYC).", "vibrations by B3LYP-D4 in C-PCM water, in PySCF, 8 runs (14 to 24 atoms): 141 to 1,100 s each on 16 vCPUs (AMD EPYC, Intel Xeon).", "search by a learned potential (OrbMol-v2) plus a model of solvation, 2 runs (10 to 14 atoms): 148 to 170 s each on 16 vCPUs (AMD EPYC, Intel Xeon).", "relaxation of the lowest candidates by B3LYP-D4 in C-PCM water, in PySCF, 5 runs (2 to 14 atoms): 12 to 273 s each on 4 vCPUs (AMD EPYC, Intel Xeon).", "vibrations by B3LYP-D4 in C-PCM water, in PySCF, 4 runs (2 to 10 atoms): 7 to 75 s each on 4 vCPUs (AMD EPYC, Intel Xeon).", "search by a learned potential (OrbMol-v2) plus a model of solvation, 3 runs (2 to 8 atoms): 11 to 142 s each on 4 vCPUs (AMD EPYC).", "def2-TZVPD single points in PySCF, in four functionals in SMD water, and in ωB97M-V also in C-PCM and a vacuum, 12 runs (2 to 24 atoms): 11 to 916 s each on 4 vCPUs (AMD EPYC, Intel Xeon)."]}